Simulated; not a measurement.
{"formula": "K2PmPuTe4", "space_group": "P2/m", "property": "band gap", "method": {"name": "HSE06, without phonons or spin–orbit coupling", "program": "our DFT code", "known_error": "We have no test on such magnets, and in our tests on four magnetic dioxides of actinides HSE06 missed the measured gap by 0.3 eV on average."}, "notes": ["Whether the gap is direct is judged in the zone of the magnetic cell, which is twice as large as the crystal's primitive cell and folds its bands.", "Real 4f levels can lie within the gap, and absorb light below it.", "HSE06 with spin–orbit coupling isn't set up here for magnets.", "Spin–orbit coupling, which is left out, splits a partly filled f shell, and may change this gap markedly.", "The remaining notes are on the crystal's structure and ground state.", "Pm is calculated as trivalent, with its 4f electrons held in the core, so their moment and levels are left out. Its PAW file is pslibrary's, regenerated with an added f projector that was set by agreement with VASP.", "A partly filled 5f shell has several states in r²SCAN, and a calculation can end in one that is up to 0.1 eV per atom above the lowest, with another gap and another ranking of the magnetic orders.", "The ground state's values with spin–orbit coupling are our DFT code's without it, plus the changes that VASP finds in r²SCAN, since our DFT code can't add it with our PAW files that hold 4f electrons in the core.", "r²SCAN+rVV10 can choose the wrong magnetic order, or give one to a crystal that really has none."], "caution": "The crystal's structure or ground state is in some doubt; see the notes after the results.", "values": {"band_gap_eV": 1.84, "gap_type": "direct", "least_direct_gap_eV": 1.84, "band_gap_with_spin_orbit_eV": null}, "structure": {"cell": {"a": 7.886, "b": 4.592, "c": 8.492, "beta": 108.23}, "sites": [["K", "1a", 0, 0, 0], ["K", "1e", 0.5, 0.5, 0], ["Pm", "1f", 0, 0.5, 0.5], ["Pu", "1g", 0.5, 0, 0.5], ["Te", "2m", 0.2395, 0, 0.7164], ["Te", "2n", 0.2624, 0.5, 0.2851]], "relaxed_in": "r²SCAN+rVV10", "starting_structure": "a calculated one from the Alexandria database"}, "ground_state": {"method": "r²SCAN+rVV10", "program": "our DFT code", "energy_above_hull_meV_per_atom": 0, "band_gap_eV": 0.75, "band_gap_with_spin_orbit_eV": 0.64, "magnetic_order_without_4f_moments": "antiferromagnetic"}, "notes_on_the_results": {"notes": ["The remaining notes are on the crystal's structure and ground state.", "The ground state's moments on plutonium are the spins alone, without the orbital moments that spin–orbit coupling brings. The real moments on plutonium, and their order, may be quite different, or they may vanish.", "The ground state's band edges weren't searched for again with spin–orbit coupling, so its gap with that may be too wide."]}, "run_times": {"this_property": ["Our DFT code, HSE06 single point with band energies (16 atoms, 16 k-points, bands at 6 k-points, spin-polarised): 14 min on 16 vCPUs (AMD EPYC).", "Our DFT code, HSE06 single point with band energies (16 atoms, 16 k-points, bands at 6 k-points, spin-polarised): 40 min on 32 vCPUs (AMD EPYC).", "Our DFT code, PBEsol+U single point, 2 runs (16 atoms, 6 k-points, spin-polarised): 13 to 33 s each on 4 vCPUs (AMD EPYC).", "Our DFT code, PBEsol+U search for the lowest filling of the orbitals (16 atoms, 6 k-points, spin-polarised, light settings): 2.4 min on 4 vCPUs (AMD EPYC).", "Together these used 25 vCPU-hours."]}}